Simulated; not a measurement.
{"material": "SnAs", "structure_type": "space group Fm-3m", "space_group": "Fm-3m (225)", "method": "Plane-wave PAW DFT, on a perfect, fully ordered crystal. r²SCAN, PBEsol and RPBE each relaxed it at 0 K within its space group, and searched its primitive cell for a lower electronic or magnetic state. Each keeps its own lattice. The main method is r²SCAN, whose lattice and moments any further method takes, with no such search. Spin–orbit coupling is left out unless it's named. Each film or square line is a flawless single crystal at 295 K, with the bulk's bands, and with walls that are assumed to scatter every electron diffusely. Grain boundaries, liners, surface states and confinement are left out, so the narrowest widths only show that model's limit. It's solved in the relaxation-time approximation, in which each state takes the transport time of the nearest patch of the Fermi surface in the bulk's full Boltzmann solution for scattering by phonons. A mean is over 192 evenly spread orientations, as for long grains in series.", "lab_check": "This model passed its lab check on elemental metals' films. With diffuse faces the main method differed from 16 measured rises in resistivity of thin single-crystal films, of 6 elemental metals and nearly all from one laboratory, by 39% on average (12 too low), where our limit for passing is 50%, and gave about half of the one magnet's. It differed from 12 less certain values by a factor of 1.5 on average. An earlier study of this model missed a stricter limit on more films. Lines are unchecked. No compound has a firm check.", "conventional_cell_by_method": {"r²SCAN": {"a_A": 5.75}, "PBEsol": {"a_A": 5.7131}, "RPBE": {"a_A": 5.8544}}, "primitive_cell_in_r²SCAN": {"vectors_A": [[0.0, 2.875, 2.875], [2.875, 0.0, 2.875], [2.875, 2.875, 0.0]], "fractional_sites": [["Sn", 0.0, 0.0, 0.0], ["As", 0.5, 0.5, 0.5]]}, "doubts": ["Some of these results are doubtful; see the notes after them."], "largest_difference_from_a_fuller_solution_on_the_Cartesian_axes_at_5_to_20_nm_percent": {"r²SCAN": 2.0, "PBEsol": 1.8, "RPBE": 1.9, "r²SCAN with spin–orbit coupling": 2.0}, "widths_nm": [2, 3, 4, 5, 7, 10, 15, 20, 30, 50], "mean_resistivity_uohm_cm": {"r²SCAN": {"bulk": 9.47, "film": [33.8, 26.2, 22.1, 19.7, 16.7, 14.5, 12.7, 11.8, 11.0, 10.3], "line": [61.6, 44.1, 35.2, 29.9, 23.9, 19.3, 15.8, 14.1, 12.4, 11.2]}, "PBEsol": {"bulk": 7.45, "film": [30.6, 23.4, 19.6, 17.3, 14.5, 12.3, 10.6, 9.77, 8.92, 8.28], "line": [57.9, 41.0, 32.5, 27.4, 21.5, 17.1, 13.7, 12.0, 10.4, 9.1]}, "RPBE": {"bulk": 11.5, "film": [36.8, 28.7, 24.5, 21.9, 18.9, 16.5, 14.7, 13.8, 12.9, 12.3], "line": [64.8, 46.8, 37.7, 32.3, 26.0, 21.4, 17.8, 16.1, 14.4, 13.2]}, "r²SCAN with spin–orbit coupling": {"bulk": 9.76, "film": [34.2, 26.5, 22.5, 20.0, 17.0, 14.7, 13.0, 12.1, 11.2, 10.6], "line": [61.9, 44.4, 35.5, 30.2, 24.1, 19.6, 16.1, 14.4, 12.7, 11.4]}}, "least_and_most_of_the_orientations_tried_in_r²SCAN_uohm_cm": {"film": {"5 nm": [14.1, 25.6], "10 nm": [11.8, 17.3], "20 nm": [10.6, 13.0]}, "line": {"5 nm": [19.7, 35.5], "10 nm": [14.6, 21.8], "20 nm": [12.0, 15.1]}}, "by_top_face_in_r²SCAN_uohm_cm": {"(001), with the current along [110]": {"film": {"5 nm": 14.1, "10 nm": 11.8, "20 nm": 10.6}, "line": {"5 nm": 30.4, "10 nm": 19.6, "20 nm": 14.2}}, "(001), with the current at right angles to [110]": {"film": {"5 nm": 14.1, "10 nm": 11.8, "20 nm": 10.6}, "line": {"5 nm": 30.4, "10 nm": 19.6, "20 nm": 14.2}}, "(110), with the current along [1-10]": {"film": {"5 nm": 25.6, "10 nm": 17.3, "20 nm": 13.0}, "line": {"5 nm": 30.4, "10 nm": 19.6, "20 nm": 14.2}}, "(110), with the current at right angles to [1-10]": {"film": {"5 nm": 15.1, "10 nm": 12.3, "20 nm": 10.8}, "line": {"5 nm": 19.7, "10 nm": 14.6, "20 nm": 12.0}}, "(111), with the current along [10-1]": {"film": {"5 nm": 22.7, "10 nm": 15.8, "20 nm": 12.4}, "line": {"5 nm": 30.8, "10 nm": 19.9, "20 nm": 14.4}}, "(111), with the current at right angles to [10-1]": {"film": {"5 nm": 22.7, "10 nm": 15.8, "20 nm": 12.4}, "line": {"5 nm": 31.7, "10 nm": 20.1, "20 nm": 14.4}}}, "mean_resistivity_of_a_10_nm_line": {"range_across_methods_as_percent_of_their_mean": 22.0, "over_copper's_in_the_same_functional": {"r²SCAN": 2.38, "PBEsol": 2.13, "RPBE": 2.46, "r²SCAN with spin–orbit coupling": 2.41}}, "mean_resistivity_of_a_5_nm_line": {"range_across_methods_as_percent_of_their_mean": 16.0, "over_copper's_in_the_same_functional": {"r²SCAN": 2.06, "PBEsol": 1.91, "RPBE": 2.09, "r²SCAN with spin–orbit coupling": 2.08}}, "notes_on_the_results": {"doubts": ["In r²SCAN, PBEsol, RPBE and r²SCAN with spin–orbit coupling the program warned that its phonons hadn't converged with their meshes."]}, "run_times": ["r²SCAN relaxation of the crystal, with a search for lower electronic states, in the DFT code (2 atoms): 25 s on 32 vCPUs (AMD EPYC).", "PBEsol relaxation of the crystal, with a search for lower electronic states, in the DFT code (2 atoms): 17 s on 32 vCPUs (AMD EPYC 9755).", "RPBE relaxation of the crystal, with a search for lower electronic states, in the DFT code (2 atoms): 30 s on 32 vCPUs (AMD EPYC).", "r²SCAN phonons and phonon-limited resistivity, in the DFT code (2 atoms): 361 s on 32 vCPUs (AMD EPYC).", "PBEsol phonons and phonon-limited resistivity, in the DFT code (2 atoms): 30 s on one H100.", "RPBE phonons and phonon-limited resistivity, in the DFT code (2 atoms): 36 s on one H100.", "r²SCAN with spin–orbit coupling phonons and phonon-limited resistivity, in the DFT code (2 atoms): 802 s on 32 vCPUs (Intel Xeon)."]}